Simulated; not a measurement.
{"formula": "LaSi", "space_group": "Pnma", "property": "relaxed structure and ground state", "method": {"name": "optB88-vdW", "program": "VASP 6.6.1", "in_general": "The crystal is relaxed with density functional theory in VASP, a plane-wave PAW code, using optB88-vdW, a nonlocal van der Waals functional, with spin. DFT starts from a learned potential's guess (PET-MAD or PET-OMat) where that lies near the starting structure, and from the starting structure too where the guess goes far. A few collinear magnetic orders are tried wherever a moment survives, and the relaxation keeps the starting symmetry unless such an order lowers it. All this is at 0 K, for perfectly ordered crystals, without zero-point energy, spin–orbit coupling or a Hubbard U. VASP gives the energies, forces and stresses, and our own optimiser moves the atoms and the cell, with the stress corrected for the finite cutoff."}, "structure": {"cell": {"a": 8.48, "b": 4.011, "c": 6.043}, "sites": [["La", "4c", 0.1799, 0.25, 0.1127], ["Si", "4c", 0.034, 0.25, 0.6193]], "relaxed_in": "optB88-vdW", "starting_structure": "a measured one from the Crystallography Open Database", "before_relaxation": {"space_group": "Pnma", "cell": {"a": 8.38, "b": 3.99, "c": 6.02}, "sites": [["La", "4c", 0.1801, 0.25, 0.1136], ["Si", "4c", 0.0303, 0.25, 0.6087]]}}, "values": {"volume_Å3_per_atom": 25.69, "density_g_per_cm3": 5.4, "formation_energy_eV_per_atom": -0.72, "band_gap_eV": 0.0, "magnetic_order": "none"}, "measured": ["Measured at an unlisted temperature: a = 8.380 Å, b = 3.990 Å and c = 6.020 Å (Raman and Steinfink, Acta Crystallographica 22, 688, 1967; COD 2310388). The relaxed volume is 2.1% larger. In the measured cell, the relaxed fractional coordinates put every atom within 0.08 Å of its measured place. One Si atom's 2 nearest Si in the measured crystal lie at a mean of 2.44 Å, and in the relaxed one the same atoms lie at a mean of 2.54 Å. Either the calculation or the measurement may be at fault, since published coordinates are often much less sure than the cell."], "notes_on_the_results": {"notes": ["Relaxed LaSi: space group Pnma, 8 atoms in the primitive cell, 25.69 Å³ per atom, 5.40 g/cm³", "Neighbours: La has 7 Si at 3.15 to 3.31 Å and 8 La (4 at 3.82, 2 at 3.90 and 2 at 4.01 Å). Si has 2 Si at 2.54 Å (105° apart) and 7 La at 3.15 to 3.31 Å.", "Formation energy: −0.720 eV per atom, from double hcp La (space group P6_3/mmc) and Si (space group Fd-3m).", "Magnetism: no moments. No lower state came from starting with parallel spins.", "Band gap (optB88-vdW): none, so it is a metal. The density of states at the Fermi level, averaged over about 0.1 eV, is 0.92 per eV per atom."]}, "run_times": {"this_calculation": ["VASP, optB88-vdW single point, 4 runs (8 atoms): from 43 s (120 k-points, light settings) to 1.7 min (45 k-points, spin-polarised, light settings) on 16 vCPUs, summing to 5.2 min.", "The learned potential PET-OMat, finite-difference Hessian to precondition DFT's relaxation, 2 runs (8 atoms): 9 s each on 4 vCPUs (AMD EPYC).", "VASP, optB88-vdW relaxation, 2 runs (8 atoms): 3.2 min (96 k-points, 4 steps) and 4.5 min (240 k-points, 3 steps) on 16 vCPUs (AMD EPYC).", "VASP, optB88-vdW single point with band energies (8 atoms, 240 k-points, bands at 138 k-points): 2.2 min on 16 vCPUs (AMD EPYC).", "Together these used 4.0 vCPU-hours."]}}